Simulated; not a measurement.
{"formula": "PdSO3", "space_group": "P2_1/m", "property": "one free layer's structure and bands, and the energy to peel it off the crystal", "method": {"name": "r²SCAN+rVV10, with HSE06 for the gap that is marked so", "program": "dft", "known_error": "In our tests its exfoliation energies lay within the wide scatter of measurements for three crystals and 35% under the one measurement for a fourth, the gaps of 11 monolayers were on average a fifth narrower than tunnelling spectra give on a substrate (which itself narrows them), and the ionisation energies of three dichalcogenides were within 0.15 eV of the usual values on a substrate, so that with the narrow gaps their affinities came out 0.4 to 0.6 eV too large, while wide-gap BN's ionisation energy was 1.5 eV too small. Those tests were all without HSE06."}, "notes": ["X lies along the layer's a, and Y along its b.", "The layer's values leave out spin–orbit coupling.", "The shortest contact between the crystal's layers is O–O.", "The layer was relaxed with about 14 Å of vacuum between its images, keeping its symmetry, and wasn't tested for distortions or unstable vibrations. Its cell is converged to about 0.3% by its stress, with any steps made between relaxations in fixed cells.", "The space group and the ground state are the bulk crystal's, as are the sizes of the errors in the later notes, though their warnings about the method hold for the layer too."], "caution": "Some of these results are doubtful; see the notes after them.", "values": {"exfoliation_energy_meV_per_Å2": 19.0, "exfoliation_energy_meV_per_atom": 61, "layer_band_gap_eV": 1.33, "layer_gap_is_direct": false, "layer_least_direct_gap_eV": 1.59, "layer_valence_top_at": "S", "layer_conduction_bottom_at": "X", "layer_band_gap_hse06_eV": 2.61, "layer_ionisation_energy_eV": 7.21, "layer_electron_affinity_eV": 5.88, "layer_magnetic_order": "none", "layer_thickness_between_outermost_nuclei_Å": 2.32, "layer_strain_when_freed_percent": {"least": -0.2, "greatest": 0.2}, "layer_spacing_in_the_crystal_Å": 4.36, "shortest_contact_between_layers_Å": 2.77}, "structure": {"free_layer": {"layer_group_in_its_standard_setting": "p2_1/m11", "cell": {"a": 5.052, "b": 6.328, "gamma": 90.0}, "columns": ["element", "x", "y", "height_Å"], "atoms": [["Pd", 0.7237, 0.25, -0.658], ["Pd", 0.2763, 0.75, 0.658], ["S", 0.6845, 0.75, -0.008], ["S", 0.3155, 0.25, 0.008], ["O", 0.1342, 0.25, -1.158], ["O", 0.7351, 0.5667, -0.921], ["O", 0.7351, 0.9333, -0.921], ["O", 0.2649, 0.0667, 0.921], ["O", 0.2649, 0.4333, 0.921], ["O", 0.8658, 0.75, 1.158]], "relaxed_in": "r²SCAN+rVV10"}, "bulk_crystal": {"cell": {"a": 5, "b": 6.343, "c": 5.042, "beta": 119.34}, "sites": [["Pd", "2e", 0.157, 0.25, 0.3517], ["S", "2e", 1.0114, 0.25, 0.6906], ["O", "2e", 0.2816, 0.25, 1.001], ["O", "4f", 0.1983, 0.5679, 0.3555]], "relaxed_in": "r²SCAN+rVV10", "starting_structure": "a calculated one from the Alexandria database"}}, "ground_state": {"method": "r²SCAN+rVV10", "program": "dft", "energy_above_hull_meV_per_atom": 53, "magnetic_order": "none"}, "notes_on_the_results": {"notes": ["Where the edges lie is less sure than the gap, since other valleys may come close.", "In HSE06, by the DFT code, at the same positions and without spin–orbit coupling, the layer's gap is 2.61 eV, indirect by 0.20 eV. The crystal's gap in HSE06 is 2.37 eV.", "The remaining notes are on the crystal's structure and ground state.", "Learned potentials relaxed some other structures of this formula and put them higher, and DFT didn't calculate them, so one may still be lower.", "In our tests on compounds of Rh, Ir, Pd, Pt or Au with oxygen or a halogen, so narrow a gap in r²SCAN+rVV10 was typically 45 to 65% narrower than HSE06's, which may itself be too wide."]}, "run_times": {"this_property": ["r²SCAN+rVV10 single point, 12 runs (10 atoms): from 9 s (140 k-points) to 14 s (20 k-points, cell with vacuum) on 4 vCPUs (AMD EPYC), summing to 2.2 min.", "r²SCAN+rVV10 relaxation in a fixed cell, 4 runs (10 atoms, 20 k-points, cell with vacuum): from 9 s (6 steps) to 10 s (5 steps) on 16 vCPUs (AMD EPYC), summing to 38 s.", "r²SCAN+rVV10 single point with band energies, 2 runs (10 atoms, 20 k-points, cell with vacuum): 8 s (bands at 40 k-points) and 13 s (bands at 58 k-points) on 16 vCPUs (AMD EPYC).", "r²SCAN+rVV10 single point with band energies (10 atoms, 20 k-points, bands at 9 k-points, cell with vacuum): 12 s on 4 vCPUs (AMD EPYC).", "HSE06 single point with band energies (10 atoms, 36 k-points, bands at 2 k-points): 23 s on 32 vCPUs (AMD EPYC).", "HSE06 single point with band energies (10 atoms, 135 k-points, bands at 3 k-points): 27 s on 16 vCPUs (AMD EPYC).", "Together these used 45 vCPU-minutes."]}}